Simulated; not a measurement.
{"formula": "K2NiFe(CN)6", "space_group": "Fm-3m", "property": "phonon spectrum", "method": {"name": "harmonic phonons by finite displacements in r²SCAN", "program": "Our DFT code for the forces and phonopy 4.13 for the interpolation, with our own scripts for the force constants and sums", "known_error": "In our tests of r²SCAN, 11 of 136 crystals with a measured structure had an imaginary mode, and in 7 crystals whose lowest mode was at 20i to 73i cm⁻¹, VASP's lay within 9 cm⁻¹ of it."}, "notes": ["The force constants are from frozen waves at 3 distinct wavevectors, on a superlattice that is at least 14 Å across.", "The LO–TO splitting is from Born charges and ε∞ found by perturbation theory in our DFT code with PBEsol+U, on the crystal as relaxed in PBEsol+U, with a U of 3.5 eV on Fe and 6.2 eV on Ni, so the longitudinal modes and the highest frequency are less sure than the rest.", "The zone's boundary is listed only where a wave doubles the cell.", "The dispersion's lines are in the reciprocal axes of the conventional cell, and run from Γ up to the wave that doubles the primitive cell. A point with * is interpolated, which is least sure for the lowest branches, and can make a real mode imaginary. At ζ = 0 the longitudinal modes have their shift for that direction.", "A negative frequency is an imaginary one.", "The remaining notes are on the crystal's structure and ground state.", "r²SCAN can choose the wrong magnetic order, or give one to a crystal that really has none."], "caution": "Some of these results are doubtful; see the notes after them.", "values": {"has_imaginary_modes": true, "most_imaginary_frequency_cm-1": -71, "most_imaginary_at": "X", "highest_frequency_cm-1": 2207, "optical_frequencies_at_gamma_cm-1": [-71, -71, -71, -46, -46, -46, -21, -21, -21, 188, 188, 188, 230, 230, 230, 261, 261, 261, 270, 270, 270, 349, 349, 349, 478, 478, 481, 481, 481, 495, 495, 495, 519, 534, 534, 534, 621, 621, 621, 2138, 2138, 2138, 2148, 2148, 2207], "frequencies_at_zone_boundary_cm-1": {"X": [-71, -41, -41, -40, -14, -14, 46, 46, 71, 71, 75, 75, 180, 180, 184, 188, 195, 195, 227, 227, 262, 265, 265, 281, 349, 383, 383, 476, 478, 484, 484, 494, 495, 500, 500, 519, 528, 528, 534, 620, 620, 621, 2139, 2139, 2141, 2148, 2168, 2202], "L": [-30, -30, -29, -29, 28, 36, 45, 45, 48, 120, 120, 144, 149, 152, 152, 177, 187, 187, 246, 246, 252, 252, 272, 283, 366, 372, 372, 475, 475, 491, 494, 497, 497, 497, 497, 504, 531, 531, 533, 617, 617, 628, 2133, 2133, 2153, 2153, 2161, 2202]}, "dispersion_cm-1": {"(ζ, 0, 0)": {"ζ = 0": [-71, -71, -71, -46, -46, -21, -21, -21, 0, 0, 0, 61, 187, 187, 187, 230, 230, 238, 261, 261, 261, 270, 270, 283, 349, 349, 349, 478, 478, 481, 481, 483, 495, 495, 495, 519, 534, 534, 534, 621, 621, 627, 2138, 2138, 2148, 2148, 2156, 2207], "ζ = 1/2*": [-71, -45, -45, -32, -24, -24, 25, 25, 34, 34, 61, 132, 172, 174, 174, 188, 220, 220, 244, 244, 261, 264, 264, 281, 349, 370, 370, 475, 478, 483, 483, 495, 496, 496, 499, 514, 531, 531, 534, 621, 621, 624, 2138, 2138, 2142, 2148, 2165, 2204], "ζ = 1": [-71, -41, -41, -40, -14, -14, 46, 46, 71, 71, 75, 75, 180, 180, 184, 188, 195, 195, 227, 227, 262, 265, 265, 281, 349, 383, 383, 476, 478, 484, 484, 494, 495, 500, 500, 519, 528, 528, 534, 620, 620, 621, 2139, 2139, 2141, 2148, 2168, 2202]}, "(ζ, ζ, 0)": {"ζ = 0": [-71, -71, -71, -46, -46, -21, -21, -21, 0, 0, 0, 61, 187, 187, 187, 230, 230, 238, 261, 261, 261, 270, 270, 283, 349, 349, 349, 478, 478, 481, 481, 483, 495, 495, 495, 519, 534, 534, 534, 621, 621, 627, 2138, 2138, 2148, 2148, 2156, 2207], "ζ = 1/2*": [-44, -34, -30, -23, 22, 27, 32, 42, 46, 46, 122, 141, 142, 167, 169, 180, 202, 206, 228, 243, 252, 258, 274, 280, 367, 370, 373, 475, 476, 486, 491, 493, 495, 499, 500, 509, 531, 532, 532, 617, 621, 625, 2133, 2139, 2144, 2153, 2164, 2203], "ζ = 1": [-71, -41, -41, -40, -14, -14, 46, 46, 71, 71, 75, 75, 180, 180, 184, 188, 195, 195, 227, 227, 262, 265, 265, 281, 349, 383, 383, 476, 478, 484, 484, 494, 495, 500, 500, 519, 528, 528, 534, 620, 620, 621, 2139, 2139, 2141, 2148, 2168, 2202]}, "(ζ, ζ, ζ)": {"ζ = 0": [-71, -71, -71, -46, -46, -21, -21, -21, 0, 0, 0, 61, 187, 187, 187, 230, 230, 238, 261, 261, 261, 270, 270, 283, 349, 349, 349, 478, 478, 481, 481, 483, 495, 495, 495, 519, 534, 534, 534, 621, 621, 627, 2138, 2138, 2148, 2148, 2156, 2207], "ζ = 1/4*": [-46, -46, -46, -36, -36, -24, -24, -14, 47, 65, 65, 92, 169, 186, 186, 206, 206, 215, 253, 253, 258, 258, 268, 283, 358, 363, 363, 475, 475, 486, 490, 490, 493, 496, 496, 513, 533, 533, 533, 619, 619, 628, 2135, 2135, 2151, 2151, 2158, 2205], "ζ = 1/2": [-30, -30, -29, -29, 28, 36, 45, 45, 48, 120, 120, 144, 149, 152, 152, 177, 187, 187, 246, 246, 252, 252, 272, 283, 366, 372, 372, 475, 475, 491, 494, 497, 497, 497, 497, 504, 531, 531, 533, 617, 617, 628, 2133, 2133, 2153, 2153, 2161, 2202]}}, "density_of_states": {"bin_width_cm-1": 200, "percent_of_modes": [24, 22, 25, 6, 0, 0, 0, 0, 0, 0, 10, 2], "percent_imaginary": 10.7}, "mean_frequency_cm-1": null, "zero_point_energy_meV_per_atom": null, "vibrational_entropy_J_per_K_mol_atoms": null, "isochoric_heat_capacity_J_per_K_mol_atoms": null}, "structure": {"cell": {"a": 10.159}, "sites": [["K", "8c", 0.25, 0.25, 0.25], ["Ni", "4a", 0, 0, 0], ["Fe", "4b", 0.5, 0.5, 0.5], ["C", "24e", 0.3156, 0, 0], ["N", "24e", 0.2007, 0, 0]], "relaxed_in": "r²SCAN", "starting_structure": "a calculated one from the Materials Project"}, "ground_state": {"method": "r²SCAN", "program": "our DFT code", "energy_above_hull_meV_per_atom": 87, "magnetic_order": "ferromagnetic", "kind_of_order_is_decided_in_this_method": false}, "notes_on_the_results": {"notes": ["There are imaginary modes at 3 of the 3 wavevectors that were calculated. The lowest calculated mode is 71i cm⁻¹ at X. It has 75% of its kinetic energy on N and 25% on C, and moves the atoms mostly across the wavevector. N moves furthest. So the crystal would distort at 0 K, unless zero-point motion prevents it. Heat can make such a structure stable, which harmonic phonons can't show.", "The optical frequencies at Γ are without the shift of the longitudinal modes, which takes none above the highest.", "The sums over the modes don't count as values, since they need every mode to be real. With every imaginary mode, which is 10.7% of all, taken as a real one of the same size, the sums over the zone give a mean frequency of 524 cm⁻¹, a zero-point energy of 97.5 meV per atom, and at 298 K an entropy of 25.5 and a heat capacity of 17.8 J/(K·mol of atoms). The lowest gap in the spectrum runs from 283 to 349 cm⁻¹.", "The forces are those of its calculated ferromagnetic order at 0 K.", "The remaining notes are on the crystal's structure and ground state.", "The magnetic order is undecided, since the lowest states are too close to rank with confidence. The spins lie 7.2 Å or more apart and hardly couple, so they would be paramagnetic at all but the lowest temperatures.", "The gap depends on the order: in r²SCAN and on the same k-points, another state, with opposed spins and no net moment, has a gap that is 0.09 eV wider.", "Without a U, the gap in r²SCAN of a compound with moments on an open d shell can be several times too narrow."]}, "run_times": {"this_property": ["Our DFT code, r²SCAN single point (16 atoms, 4×4×4 k-mesh, spin-polarised): 15 s on 4 vCPUs (AMD EPYC).", "Our DFT code, r²SCAN single point, 18 runs (spin-polarised): from 13 s (16 atoms, 4×4×4 k-mesh) to 34 s (32 atoms, 32 k-points) on 16 vCPUs (AMD EPYC), summing to 7.0 min.", "Our DFT code, PBEsol+U single point (16 atoms, 4×4×4 k-mesh, spin-polarised): 13 s on 4 vCPUs (AMD EPYC).", "Our DFT code, PBEsol+U relaxation (16 atoms, 4×4×4 k-mesh, spin-polarised, 6 steps): 17 s on 4 vCPUs (AMD EPYC).", "Our DFT code, PBEsol+U relaxation (16 atoms, 5×5×5 k-mesh, spin-polarised, 2 steps): 6 s on 16 vCPUs (AMD EPYC).", "Our DFT code, PBEsol+U single point with band energies, 2 runs (16 atoms, 5×5×5 k-mesh, spin-polarised): 10 s (bands at 3 k-points) and 12 s (bands at 22 k-points) on 4 vCPUs (AMD EPYC).", "Our DFT code, PBEsol+U DFPT permittivity and Born charges with their ground state (16 atoms, 4×4×4 k-mesh, further k-points of its own for the field's response, spin-polarised): 25 s on 16 vCPUs (AMD EPYC).", "phonopy, phonon spectrum and thermal properties from given force constants (16 atoms): 4 s on 4 vCPUs (AMD EPYC).", "phonopy, phonon density of states from given force constants (16 atoms): 3 s on 4 vCPUs (AMD EPYC).", "phonopy, phonon dispersion from given force constants (16 atoms): 2 s on 4 vCPUs (AMD EPYC).", "Together these used 2.1 vCPU-hours."]}}